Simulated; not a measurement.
{"formula": "BAs", "space_group": "F-43m", "property": "point defect", "of": {"defect": "interstitial As"}, "method": {"name": "DD-RSH-CAM supercell at one k-point, with the atoms relaxed from where r²SCAN left them after a search in PBEsol, and corrected for its size, with r²SCAN's changes of energy in a larger supercell of 128 atoms", "program": "VASP 6.6.1, with our DFT code for the band gap and the permittivities, our DFT code for the step to the valence-band top, and pydefect 0.10.1 for the correction", "known_error": "This sort of defect wasn't checked systematically, but donors' levels deeper than 0.1 eV were 0.4 eV from measured ones on average, and anion vacancies' 0.2 eV; those tests had no larger supercell and no relaxation in the hybrid. Any check of this hybrid's levels against measurement, here or in the notes, used r²SCAN's step from the supercell's highest filled level to the valence-band top. None was repeated with the hybrid's own step, which is used here. That step is calculated in our DFT code, and is taken to be the same in VASP."}, "notes": ["The remaining notes are on the crystal's structure and ground state.", "The gap in r²SCAN is typically 20 to 30% too narrow, by our tests."], "caution": "Some of these results are doubtful; see the notes after them.", "values": {"host_band_gap_eV": 1.8, "stable_charges": [1, 0, -1], "transition_levels": [{"charges": "+1/0", "above_valence_band_eV": 0.38, "below_conduction_band_eV": 1.42}, {"charges": "0/-1", "above_valence_band_eV": 0.98, "below_conduction_band_eV": 0.82}]}, "structure": {"cell": {"a": 4.784}, "sites": [["B", "4a", 0, 0, 0], ["As", "4c", 0.25, 0.25, 0.25]], "relaxed_in": "r²SCAN", "starting_structure": "a measured one from the Crystallography Open Database"}, "ground_state": {"method": "r²SCAN", "program": "our DFT code", "energy_above_hull_meV_per_atom": 19, "magnetic_order": "none"}, "notes_on_the_results": {"notes": ["Charges from +1 to −3 were calculated, in a supercell of 54 atoms whose images lie 10.1 Å apart. There, at one mean-value k-point, away from Γ, VASP relaxed 20 defect structures with PBEsol, and then, with r²SCAN, the best at each charge that the defect held. A relaxation stops, often at its first step in the second functional, once it is predicted to gain under 4 meV more in the first or 8 meV in the second, and that gain is counted. One that runs out of steps may have up to 50 meV left. The size correction (after Kumagai and Oba) uses a static permittivity of 9.4.", "VASP then relaxed the perfect cell and five of the defect's structures in DD-RSH-CAM, on the same lattice. The perfect cell's atoms hardly moved. The valence-band top is the perfect cell's highest level, moved by DD-RSH-CAM's own step from its k-point to the true top, and the gap of 1.8 eV is DD-RSH-CAM's by our DFT code. The step from the perfect cell's highest filled level to the valence-band top is 0.37 eV, by two DD-RSH-CAM runs in our DFT code on r²SCAN's structures: the perfect supercell at its one k-point, and the crystal's own cell on a k-mesh. Having only one k-point shifts that level, usually downwards through the exact exchange, and counting the step from it cancels that error. DD-RSH-CAM's share of exact exchange falls from 100% at short range to 11% at long range, which is the inverse of the crystal's electronic permittivity, and is half way between at 0.4 Å.", "With r²SCAN, VASP also relaxed the states that are stable or nearly so in a larger supercell, of 128 atoms whose images lie 13.5 Å apart, and corrected them likewise. That changed their energies by −0.04 eV at +1, −0.47 eV at 0 and −0.80 eV at −1. DD-RSH-CAM wasn't run in that cell, and its energies at those charges are given the same changes. A still larger cell might move a level by up to as much again, either way.", "As the Fermi level rises through the gap, the defect's charge goes from +1 to 0, then −1. (+1/0) lies 0.38 eV above the valence-band top and 1.42 eV below the conduction-band bottom. (0/−1) lies 0.98 eV above the valence-band top and 0.82 eV below the conduction-band bottom.", "Counting from the valence-band top, the study from r²SCAN's energies, in HSE06's gap of 1.8 eV, has (+1/0) at 0.32 eV; (0/−1) at 0.96 eV. That puts (+1/0) 1.51 eV and (0/−1) 0.87 eV below HSE06's conduction-band bottom.", "At a charge of −1, it has 2 B at 1.92 to 2.02 Å and 1 As at 2.20 Å, and one As atom has moved 1.2 Å away from it. At a charge of 0, with one unpaired electron and 58% of the atoms' spin on two As, it has 2 B at 1.92 to 2.17 Å and 1 As at 2.21 Å, and one As atom has moved 1.2 Å away from it. At a charge of +1, it has 3 B at 1.94 to 2.31 Å and 1 As at 2.19 Å, and one As atom has moved 1.2 Å away from it.", "The defect's own relaxation in DD-RSH-CAM gained 0.01 eV at +1, 0.02 eV at 0, 0.01 eV at −1, 0.01 eV at −2 and 0.01 eV at −3.", "No figures are given for its capture of a hole at a charge of −1, since the larger supercell changed the energies of the two charges very unequally, but the atoms' relaxation between them was calculated only in the smaller one.", "Each charge's spin was chosen in PBEsol, at a k-point that splits degenerate levels, so a higher one may be the true one. At a charge of 0 and −1 the larger supercell changed the energy by far more than is usual, so the two cells may have relaxed to different structures, and the energies and levels there are less sure. Only the nearest neighbours are listed, so longer bonds may be left out."]}, "run_times": {"this_property": ["Our DFT code, r²SCAN DFPT permittivity and Born charges with their ground state (2 atoms, 7×7×7 k-mesh, 7×7×7 k-mesh for the density and further k-points of its own for the field's response): 8 s on 4 vCPUs (Intel Xeon Platinum 8488C).", "Our DFT code, RPA@r²SCAN dielectric matrix at one q-point with its ground state (2 atoms, 16 k-points, 246 empty bands, 150 eV screening cutoff): 2 s on 4 vCPUs (AMD EPYC).", "Our DFT code, DD-RSH-CAM single point (2 atoms, 8×8×8 k-mesh): 5 s on 16 vCPUs (AMD EPYC).", "Our DFT code, DD-RSH-CAM's screened stand-in single point with band energies (2 atoms, 8×8×8 k-mesh, bands at 2 k-points): 12 s on 16 vCPUs (AMD EPYC).", "Our DFT code, r²SCAN single point (2 atoms, 7×7×7 k-mesh): 3 s on 4 vCPUs (AMD EPYC).", "Our DFT code, HSE06 single point with band energies (2 atoms, 8×8×8 k-mesh, bands at 2 k-points): 8 s on 16 vCPUs (AMD EPYC).", "Our DFT code, r²SCAN single point with band energies (2 atoms, 9×9×9 k-mesh, bands at 4 k-points): 4 s on 4 vCPUs (AMD EPYC).", "Our DFT code, r²SCAN DFPT Γ-point phonons, permittivity and Born charges with their ground state (2 atoms, 7×7×7 k-mesh, 7×7×7 k-mesh for the density and further k-points of its own for the field's response): 9 s on 4 vCPUs (AMD EPYC).", "pydefect, finite-size charge corrections, 29 runs: 2 to 3 s each on 4 vCPUs, summing to 67 s.", "Our DFT code, DD-RSH-CAM single point of the perfect supercell for the step to the valence-band top (54 atoms, 1 k-point): 8 s on 16 vCPUs (Intel Xeon).", "Our DFT code, DD-RSH-CAM single point with band edges for the step to the valence-band top (2 atoms, 891 k-points): 5 s on 16 vCPUs (Intel Xeon).", "Its runs, timed or not, include those on the perfect crystal, and the semilocal search for the defect's structures."]}}